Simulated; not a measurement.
{"series": "The residual resistivity of metals with Re on sites of the host, about 12 for each 100 of all the crystal's sites", "what_changes": "the host", "about": "These values are gathered from the members' own records, and the series may have further members that aren't given here. A pair of members is compared in the methods that have both. The methods disagree on it if two put it in opposite orders, each by more than any stated margin, and it's otherwise too close to tell if one is within that margin. Signs are counted likewise. A percentage is null where the mean size is within the margin. Agreement between methods doesn't show that they're right.", "quantities": [{"quantity": "the residual resistivity, in µΩ·cm", "methods_and_checks": ["The Kubo–Greenwood formula on plane-wave DFT in VASP, with our own extrapolation from an added scattering rate η to none, in three random supercells of about 200 sites, with their atoms at rest after relaxations by a learned potential and then PBEsol. The cells' scatter leaves a value unsure by several per cent or more, in all the methods alike, so close members' order is unsure. We didn't calculate whether a crystal would hold so much disorder. We compared about 680 of our results with about 3 defects for each 100 sites, in PBEsol, with the dilute limit by another method and program, which they needn't match exactly. In hosts with ample carriers, about 530 defects with no spin gave a median of 0.99 times that limit, with four fifths between 0.78 and 1.22 times, and all between 0.3 and 2.5. Another 70 weak scatterers, whose limit is under 5 µΩ·cm, gave 0.8 to 2.3 times, and 34 that were run with spin 0.2 to 1.9. In semimetals and other hosts with few carriers, 46 gave 0.1 to 3.3 times. That leaves out the cases that we call unresolved and ten whose guests lay in another place, and no larger amount was compared. The functionals share these errors, so their spread is no bound on them. This method narrowly passed its lab check on crystals. r²SCAN (or PBEsol, for three with moments) was off by a factor of 1.32 on average, where our limit for passing is 1.35, against the measured residual resistivities of 21 crystals with 2 to 26% of vacancies or solutes. It gave 0.6 to 1.3 times the measured value, but 3.5 times for one nitride whose perfect crystal is unstable. It put in the right order all ten pairs that differ only in amount, and whose measured values differ by over 20%. None had interstitials or exchanged atoms, and none was of NiAl, TiN, Ru, Mo, Rh or Ir."], "members": [{"member": "Cu (fcc), with 12.0 for each 100 of all its sites", "r²SCAN": 149.0, "PBEsol": 145.0, "LDA": 144.0}, {"member": "Al (fcc), with 12.0 for each 100 of all its sites", "r²SCAN": 93.9, "PBEsol": 92.6, "LDA": 92.2}, {"member": "Ir (fcc), with 12.0 for each 100 of all its sites", "note": "Spin–orbit coupling, which these values lack, raised the resistivity of a lone defect of their sort by 25% in our other runs.", "r²SCAN": 15.9, "PBEsol": 14.5, "LDA": 14.5}, {"member": "Rh (fcc), with 12.0 for each 100 of all its sites", "r²SCAN": 20.4, "PBEsol": 19.5, "LDA": 19.3}, {"member": "Ta (bcc), with 12.0 for each 100 of all its sites", "r²SCAN": 11.6, "PBEsol": 10.7, "LDA": 10.6}], "agreement": {"margin": 2.0, "all methods": {"on_each_member's_sign": {"agree": 5, "disagree": 0}, "on_each_pair's_order": {"agree": 10, "disagree": 0}}, "PBEsol against r²SCAN": {"on_each_member's_sign": {"agree": 5, "disagree": 0}, "on_each_pair's_order": {"agree": 10, "disagree": 0}, "mean_difference": -1.7, "mean_absolute_difference_as_percent_of_the_mean_size": 2.9, "mean_absolute_difference_in_changes_between_members_as_percent_of_their_mean_size": 1.9}, "LDA against r²SCAN": {"on_each_member's_sign": {"agree": 5, "disagree": 0}, "on_each_pair's_order": {"agree": 10, "disagree": 0}, "mean_difference": -2.04, "mean_absolute_difference_as_percent_of_the_mean_size": 3.5, "mean_absolute_difference_in_changes_between_members_as_percent_of_their_mean_size": 2.4}}}]}